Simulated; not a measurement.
{"formula": "ZrCo4Si2", "space_group": "P4_2/mnm", "property": "optical response and colour of a metal", "method": {"name": "r²SCAN", "program": "dft", "known_error": "In our tests on 21 metals, its reflectance near 633 nm missed the measured one by 4 percentage points in the median, but by 19 to 28 in copper, TiN and AuAl₂, and in an earlier test by 38 in VN."}, "notes": ["The spectrum is that of independent particles, without local fields or spin–orbit coupling. The free electrons' damping isn't calculated, but taken as 0.1 eV. The transitions between bands are smeared by 0.1 eV, and their lifetimes, which would smooth peaks and dips, are left out.", "A reflectance is a flat surface's at normal incidence, and the colour is that of its mirror reflection in daylight. They and ε are means over polarisations. The film is free-standing and has that mean ε, and the sunlight is AM1.5G. The sphere is far smaller than the wavelength, and a value for a range is a mean over photon energy.", "These are the figures of the magnetic order that is given, and can change much with that order. The plasma energy and colour can be far off if the moments are false.", "The lowest plasmon is taken as the first energy at which ε₁ rises through zero with an ε₂ under 2, or under 5 if that zero is sharp. The strongest peak of energy loss can lie far higher. Over 8 eV ε₁ often grazes zero, so the plasmon can be many eV wide, and another zero could have counted. Its energy hasn't been tested against measurement.", "The remaining notes are on the crystal's structure and ground state.", "r²SCAN puts the magnetic metals Cr, Fe and Co too low in energy beside many of their compounds, so one that has been made can seem unstable, most of all where that element is among its competing phases.", "r²SCAN can give a metal moments that are too large, or that the real one lacks, and can choose the wrong order."], "values": {"unscreened_plasma_energy_of_free_electrons_eV": 3.29, "polarisation_of_plasmon_and_onset": "none, as they are those of the mean ε", "lowest_plasmon_eV": 18.98, "interband_onset_eV": null, "reflectance_percent": {"450 nm": 52, "550 nm": 62, "633 nm": 60, "650 nm": 60}, "permittivity_at_633_nm": {"ε1": -2.7, "ε2": 25}, "interband_ε2": {"0.5 eV": 65, "0.75 eV": 42, "1 eV": 37, "1.25 eV": 37, "1.5 eV": 34, "2 eV": 25, "3 eV": 11, "5 eV": 8.8}, "plasmonic_quality_−ε1/ε2_at_633_nm": 0.11, "colour_CIELAB": {"L*": 82, "a*": -4, "b*": 8, "C*": 9}, "sunlight_absorbed_by_an_opaque_piece_percent": 40, "daylight_through_a_10_nm_film_percent": 20, "width_of_hyperbolic_range_eV": 0.0, "absorption_of_a_small_sphere_in_water_um2_per_um3": {"400 to 700 nm": 17, "700 to 1350 nm": 4.0}, "mean_interband_ε2_from_800_to_2500_nm": 40}, "structure": {"cell": {"a": 6.867, "c": 3.751}, "sites": [["Zr", "2a", 0, 0, 0], ["Co", "8i", 0.1515, 0.5919, 0], ["Si", "4f", 0.2848, 0.2848, 0]], "relaxed_in": "r²SCAN", "starting_structure": "a calculated one from the Alexandria database"}, "ground_state": {"method": "r²SCAN", "program": "dft", "energy_above_hull_meV_per_atom": 54, "magnetic_order": "ferromagnetic"}, "notes_on_the_results": {"notes": ["The mean ε₁ first rises through zero at 0.73 eV, but with an ε₂ of 45 that is too damped to count as a plasmon. The lowest zero that is sharp, or has little loss, is the plasmon at 18.98 eV.", "The mean ε₂ of the transitions between bands is already over 1 at 0.3 eV, the lowest energy that is looked at, so no onset is given. A clear window, in which it stays under 1 just above the plasmon, is looked for only where the plasmon lies under 5 eV.", "The absorption of a small sphere of it in water has no strong, clear peak between 0.5 and 5 eV, but rises to 49 μm² per μm³ by 5 eV. The sphere's plasmon needs ε₁ near −3.5 and a small ε₂.", "From 0.99 eV to 1.86 eV, ε₁ is negative for one polarisation and positive for another, and that is the widest of several such stretches. But to count as hyperbolic it has to be larger in size than ε₂ in both, and no such range is 0.05 eV wide. Within that stretch it comes nearest at 1.32 eV, where ε is 11 + 37i across c and −7.4 + 36i along c."]}, "run_times": {"this_property": ["r²SCAN single point with independent-particle optics (14 atoms, 512 k-points, 203 bands, k·p interpolation between the k-points, spin-polarised): 64 s on 16 vCPUs (AMD EPYC)."]}}